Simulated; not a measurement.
{"formula": "LiGaCr4O8", "space_group": "F-43m", "property": "a calculation that gave no result", "of": {"calculation": "magnetocrystalline anisotropy", "settings": {"functional": "r2SCAN", "self-consistent": false}}, "method": {"name": "magnetocrystalline anisotropy, for the crystal as relaxed in r²SCAN+U (U = 1 eV on Cr)", "program": "dft"}, "notes": ["The remaining notes are on the crystal's structure and ground state.", "In our tests on oxides, the gap in r²SCAN with a U missed measured ones by 0.5 eV on average, and was about as often too wide as too narrow.", "r²SCAN+U can choose the wrong magnetic order, or give one to a crystal that really has none."], "caution": "The crystal's structure or ground state is in some doubt; see the notes after the results.", "structure": {"cell": {"a": 8.258}, "sites": [["Li", "4a", 0, 0, 0], ["Ga", "4c", 0.25, 0.25, 0.25], ["Cr", "16e", 0.6281, 0.6281, 0.6281], ["O", "16e", 0.3811, 0.3811, 0.3811], ["O", "16e", 0.8636, 0.8636, 0.8636]], "relaxed_in": "r²SCAN+U (U = 1 eV on Cr)", "starting_structure": "a calculated one, made by putting other elements into a structure from the Materials Project or the Crystallography Open Database and relaxing it with the learned potential PET-OMat"}, "ground_state": {"method": "r²SCAN+U", "program": "dft", "energy_above_hull_meV_per_atom": 0, "magnetic_order": "antiferromagnetic"}, "notes_on_the_results": {"notes": ["The anisotropy is not settled, since the spins' response to spin–orbit coupling comes out unstable. An unstable response may be the method's fault, or the calculated collinear order may be no minimum.", "The remaining notes are on the crystal's structure and ground state.", "In its magnetic order, a distortion strains the crystal by up to 0.3% and shifts atoms by up to 0.02 Å, which is averaged out in the structure that is given."]}, "run_times": {"this_calculation": ["r²SCAN single point with force-theorem magnetic anisotropy, stopped by an error, 3 runs (28 atoms, 32 k-points, spin-polarised): 61 to 89 s each on 16 vCPUs (Intel Xeon), summing to 3.9 min."]}}